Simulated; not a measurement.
{"formula": "La3BiO7", "space_group": "Cmcm", "property": "spin–orbit splittings at the band edges", "method": {"name": "r²SCAN with spin–orbit coupling", "program": "dft", "known_error": "In our tests on 11 semiconductors with no atom heavier than tellurium, r²SCAN's split-off energies were typically 5% under the measured ones (in Carrier and Wei, arXiv:cond-mat/0403409), while its gaps are usually too narrow, and its spin splittings have had only one test against measurement (Sakano et al., arXiv:1205.3005)."}, "notes": ["The bands, and so the gap, were made self-consistent with spin–orbit coupling, with no atom moved.", "The crystal has an inversion, which with time reversal keeps every level twofold, so no band's spins are split.", "Coordinates of k are in the reciprocal axes of the conventional cell.", "The remaining notes are on the crystal's structure and ground state.", "The gap in r²SCAN is typically 20 to 30% too narrow, by our tests."], "structure": {"cell": {"a": 7.856, "b": 11.202, "c": 7.997}, "sites": [["La", "4a", 0, 0, 0], ["La", "8g", 0.2358, 0.2641, 0.25], ["Bi", "4b", 0, 0.5, 0], ["O", "4c", 0, 0.1348, 0.25], ["O", "4c", 0, 0.4314, 0.25], ["O", "4c", 0, 0.8719, 0.25], ["O", "16h", 0.198, 0.3763, 0.5275]], "relaxed_in": "r²SCAN", "starting_structure": "a calculated one from the Alexandria database"}, "values": {"r²SCAN_gap_without_the_coupling_eV": 1.83, "r²SCAN_gap_with_the_coupling_eV": 1.86, "valence_top_at": "zone-boundary point k = (0, 1, 0)", "conduction_bottom_at": "Γ", "valence_spin_splitting_meV": 0, "valence_spin_splitting_coefficient_α_eV_Å": 0, "conduction_spin_splitting_meV": 0, "conduction_spin_splitting_coefficient_α_eV_Å": 0}, "ground_state": {"method": "r²SCAN", "program": "dft", "energy_above_hull_meV_per_atom": 0, "magnetic_order": "none"}, "notes_on_the_results": {"notes": ["Without the coupling, neither edge is a threefold level that lies clear of the other bands, so no split-off energy is given."]}, "run_times": {"this_property": ["r²SCAN+SOC single point with band energies (22 atoms, 36 k-points, with a search for the band edges over many further k-points): 9.0 min on 16 vCPUs (Intel Xeon)."]}}